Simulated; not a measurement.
{"formula": "Cs2KAt3", "space_group": "P-3m1", "property": "refractive index and optical absorption", "method": {"name": "r²SCAN+rVV10 by independent particles, moved to HSE06's gap, without excitons, local fields, phonons or spin–orbit coupling", "program": "dft", "known_error": "In our tests on 54 crystals with direct gaps over 1.2 eV, it missed the refractive index measured below the gap by 3% on average, while Abbe numbers were about a quarter too high, and absorption near the edge was often only half the measured."}, "notes": ["The onsets rest on HSE06's gap, which is too narrow in such halides, and leave out excitons, which lower a real edge and so take back part of that error. In our tests on five, that gap lay from 1.5 eV under the measured edge of absorption to 0.3 above it.", "The remaining notes are on the crystal's structure and ground state.", "Nearly all the compounds of At from which the hull is built are copies of like elements' compounds, so a missing competing phase is likelier than usual.", "Spin–orbit coupling, left out unless a result names it, is strong in At. In our r²SCAN tests it raised four astatides' formation energies by 0.2 eV per At atom, lowered KAtF₄'s by as much, and narrowed the astatides' gaps by up to 0.9 eV.", "The gap in r²SCAN+rVV10 is typically 20 to 30% too narrow, by our tests.", "With spin–orbit coupling a gap in r²SCAN+rVV10 is usually too narrow, so it needn't be nearer the real one than the gap without."], "caution": "Some of these results are doubtful; see the notes after them.", "values": {"refractive_index_at_long_wavelengths": 1.79, "electronic_permittivity": 3.2, "refractive_index_at_589_nm": 1.84, "refractive_index_at_589_nm_by_polarisation": {"across c": 1.84, "along c": 1.85}, "birefringence_at_long_wavelengths": 0.006, "birefringence_at_589_nm": 0.007, "abbe_number": 20, "onset_of_direct_absorption_at_1_per_μm_eV": 4.05, "onset_above_band_gap_eV": 0.03, "onset_of_direct_absorption_at_10_per_μm_eV": 4.91, "direct_absorption_at_589_nm_per_μm": 0, "efficiency_of_an_ideal_solar_cell_0.5_μm_thick_by_direct_absorption_percent": 0.0}, "structure": {"cell": {"a": 5.352, "c": 13.331}, "sites": [["Cs", "2d", "1/3", "2/3", 0.3224], ["K", "1a", 0, 0, 0], ["At", "1b", 0, 0, 0.5], ["At", "2d", "1/3", "2/3", 0.8557]], "relaxed_in": "r²SCAN+rVV10", "starting_structure": "a guess, made by putting other elements into another crystal's structure, with its cell estimated from like compounds, by learned potentials and a fit to DFT's volumes"}, "ground_state": {"method": "r²SCAN+rVV10", "program": "dft", "energy_above_hull_meV_per_atom": 33, "magnetic_order": "none"}, "notes_on_the_results": {"notes": ["Every transition is moved up by 0.44 eV, which makes the least direct gap 4.02 eV, as in HSE06. That is also its band gap.", "The transition across r²SCAN+rVV10's least direct gap, at Γ, is allowed: its Kane energy 2|p|²/m is 7.86 eV, as a mean over polarisations (7.7 across c and 8.1 along c). That is summed over the 3 transitions within about 0.03 eV of the lowest.", "The polarisations' onsets lie close together: their spread, from where one reaches 1 per μm to where all do, is 0.02 eV.", "Up to 11 eV, the mean ε₂, smoothed by 0.1 eV, has peaks of 5.0 at 6.4 eV and 5.0 at 8.1 eV.", "Spin–orbit coupling, which is left out, narrows the least direct gap by 0.90 eV, and may move the onsets by as much. A solar cell's efficiency could be far from this one."]}, "run_times": {"this_property": ["HSE06 single point with band energies (6 atoms, 36 k-points, bands at 3 k-points): 32 s on 16 vCPUs (Intel Xeon).", "r²SCAN+rVV10 single point with independent-particle optics, 2 runs (6 atoms, 81 k-points): 22 s (1 k-point for the optics, 24 empty bands) and 4.3 min (54 empty bands, k·p interpolation between the k-points) on 4 vCPUs (Intel Xeon).", "Together these used 27 vCPU-minutes."]}}